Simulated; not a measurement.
{"material": "amorphous SiO₂/largely crystalline HfO₂ with an oxide layer of 75% Nb and 25% Sn", "family": "dipole layers between amorphous silica and largely crystalline hafnia", "design": {"dopant": "Nb", "codopant": "Sn", "share": 25}, "added_cations_1e14_per_cm2": {"Nb": 5.44, "Sn": 1.81}, "method": "Learned potentials made this structure. NEP89 quenched the two films, and PET-MAD relaxed them, and then, with every mass set to 25 u, melted the middle of the stack at 5000 K, held it at 3200 K for 4.5 ps, cooled it to 1400 K in 9 ps and then to 100 K, and relaxed it. r²SCAN at 500 eV (PAW, Γ point, dipole correction) then relaxed it for up to 12 steps, towards 0.12 eV/Å. Atoms tagged 0 stayed where the potentials put them, and those tagged 2 moved as one body. The undoped stacks' and crystalline oxides' values were calculated beforehand in the DFT code, with the same PAW files. A threshold shift is the vacuum step of a blank, which is the same stack with a layer of HfO₂, less this stack's.", "check_against_measurements": "This method missed its check: for six elements, differences between mean shifts were 0.32 V off, where 0.25 was allowed and predicting no change gives 0.44. That supports a large change's direction, and not its size. The other quantities are unchecked. No measured shift was compared for Nb. No measured shift was compared for Sn.", "limits": "There is no silicon channel, gate metal or fixed charge, and the layer was put at the interface by hand. The potentials have no explicit long-range electrostatics. PET-MAD's energies favour large dipoles more than r²SCAN's do, so it probably exaggerates differences between layers. The slab's free faces can set its gap. The melt's height is fixed by an assumed volume for each oxide, which the added thickness mostly repeats.", "note": "This is one small glass. Its step scatters from glass to glass by 0.6 to 1.2 V, depending on the layer, so only the mean of many is a prediction. A state's shares are as the DFT code divides it among the atoms, and another division would give other shares.", "zero_of_the_shifts": "The blank only adds HfO₂ to HfO₂, which should shift nothing, yet its vacuum step lies 0.26 ± 0.05 V from that of the stack with no layer, for an unknown cause. So the zero of these shifts is unsure by about that much, and those from the blank were mostly more negative than the measured ones. This layer's mean shift is negative from the blank and positive from the stack with no layer, so the calculation doesn't show which way it moves a threshold.", "threshold_shift_of_all_cells_V": {"mean": -0.261, "standard_error": 0.077, "cells": 123, "mean_from_the_stack_with_no_layer": 0.012}, "r2SCAN": {"vacuum_step_hafnia_less_silica_eV": -1.333, "slab_gap_eV": 3.164, "highest_filled_state_shares": {"Si": 0.0, "O": 0.95, "Hf": 0.03, "Nb": 0.0, "Sn": 0.01}, "lowest_empty_state_shares": {"Si": 0.01, "O": 0.37, "Hf": 0.06, "Nb": 0.5, "Sn": 0.07}, "threshold_shift_V": -0.06, "largest_force_left_eV_per_angstrom": 1.7, "dopants": {"Nb": {"effective_coordination_number": 4.45, "oxygen_bond_angstrom": 1.899, "share_of_its_oxygens_on_Si": 0.15, "share_of_its_oxygens_on_Hf": 0.54}, "Sn": {"effective_coordination_number": 4.46, "oxygen_bond_angstrom": 2.006, "share_of_its_oxygens_on_Si": 0.22, "share_of_its_oxygens_on_Hf": 0.33}}, "Si_O_Si_bridges": 45, "oxygens_on_one_Si": 6, "O_O_bonds": 0}, "structure_from_the_learned_potentials": {"cell_angstrom": [10.5, 10.5, 30.0], "elements": "Si O O O O O O O O O Si Si O Si O O O O O Si O O Si Si Si O O Si O O O O O Si Si Si Si O O O Si O Si O O Si O Si O O O O O O O Si Si O O Si O Si Si O O Si O O O O O Si Hf Hf O Hf Hf O O O Hf O Hf O O O O O O O O O O O Hf Hf O O O O O O O O O O O Hf O O O Hf O Hf Hf O Hf O O Hf O Hf Hf O O Hf O O Hf O O Hf Hf O Hf O O O Hf O Hf O O Hf O O Nb O O O Nb Nb O O O O O Nb O Nb O Sn Sn Nb O O O O O O O", "tags": "010010000000111110100001100110100011110101010110101010110010011000011110111212122212222222211122112221121221121212111212122211122111212111121221111111111111111111111111111", "positions_angstrom": [[1.001, 0.464, 6.453], [0.612, 9.093, 10.199], [0.733, 9.462, 5.826], [10.414, 1.648, 6.111], [2.786, 7.952, 10.953], [9.079, 9.995, 8.79], [3.467, 5.588, 7.665], [7.79, 6.24, 5.465], [2.524, 7.428, 5.84], [0.857, 7.606, 7.778], [3.625, 1.691, 6.916], [9.263, 5.832, 6.047], [10.378, 3.161, 11.695], [3.841, 9.029, 11.576], [9.1, 1.159, 12.659], [7.177, 4.087, 12.576], [7.14, 6.602, 11.868], [1.061, 4.887, 8.014], [0.66, 9.923, 14.397], [0.24, 6.236, 8.407], [2.949, 3.075, 7.403], [9.174, 3.035, 8.144], [0.988, 7.881, 6.175], [7.93, 5.209, 11.662], [3.692, 3.195, 10.957], [4.939, 6.402, 5.516], [7.831, 2.153, 6.086], [1.124, 3.254, 12.743], [0.52, 6.491, 9.98], [4.55, 7.909, 7.597], [4.616, 2.005, 10.299], [6.599, 3.22, 8.144], [0.977, 0.293, 8.058], [2.572, 4.368, 8.277], [9.458, 1.906, 11.247], [0.072, 10.325, 9.325], [0.118, 6.102, 13.154], [7.365, 8.978, 10.639], [10.41, 6.859, 5.455], [5.183, 8.308, 12.158], [3.802, 6.824, 6.632], [8.147, 2.273, 10.344], [9.294, 2.764, 6.521], [7.941, 4.75, 10.06], [5.089, 1.95, 6.249], [6.354, 7.795, 11.167], [2.954, 4.076, 9.808], [7.906, 3.385, 9.121], [2.507, 2.774, 12.001], [3.947, 0.714, 8.15], [3.204, 9.934, 12.77], [9.305, 6.053, 7.672], [10.48, 1.035, 10.362], [6.349, 5.993, 7.626], [1.129, 4.805, 13.242], [5.659, 3.807, 13.062], [7.565, 9.588, 9.12], [6.233, 4.165, 5.69], [0.71, 7.384, 12.342], [6.339, 5.727, 6.02], [6.504, 0.295, 8.895], [4.931, 0.637, 9.431], [1.175, 7.733, 10.844], [2.498, 0.951, 6.005], [7.126, 8.416, 8.101], [6.422, 2.822, 6.557], [9.533, 4.225, 5.795], [9.348, 5.534, 12.325], [5.61, 7.152, 9.881], [4.708, 4.144, 11.79], [4.399, 9.933, 10.352], [5.906, 7.376, 8.332], [1.735, 2.774, 20.359], [8.787, 2.69, 20.403], [6.172, 7.241, 18.426], [8.791, 7.046, 24.116], [5.439, 8.121, 20.426], [1.787, 8.301, 22.532], [3.445, 1.663, 20.764], [1.79, 0.326, 22.727], [3.54, 9.713, 23.016], [5.29, 8.301, 22.534], [7.184, 5.513, 19.18], [0.043, 5.897, 24.54], [3.54, 3.09, 24.487], [8.79, 5.574, 22.73], [0.04, 8.336, 24.489], [5.288, 3.05, 22.531], [7.036, 3.089, 24.486], [7.039, 8.339, 24.492], [3.541, 0.65, 24.54], [6.68, 9.922, 17.051], [2.126, 1.675, 18.46], [7.039, 9.482, 20.808], [3.54, 4.462, 23.016], [0.04, 9.711, 23.018], [3.434, 4.184, 20.806], [7.438, 4.877, 17.16], [0.041, 3.088, 24.485], [7.039, 0.649, 24.545], [1.79, 3.051, 22.531], [3.504, 9.394, 20.926], [1.806, 4.174, 18.765], [3.541, 5.899, 24.543], [2.786, 6.433, 14.624], [8.789, 8.301, 22.534], [5.292, 0.325, 22.726], [0.126, 0.008, 18.3], [3.328, 3.858, 16.13], [5.289, 5.576, 22.727], [3.78, 6.878, 20.338], [7.04, 9.712, 23.02], [10.315, 3.716, 16.941], [1.792, 7.046, 24.114], [5.284, 2.931, 20.392], [10.25, 6.716, 14.599], [6.919, 0.276, 18.998], [8.789, 0.325, 22.731], [5.169, 1.578, 18.858], [5.291, 1.797, 24.114], [7.031, 4.176, 20.842], [8.79, 1.797, 24.116], [5.29, 7.047, 24.116], [7.038, 5.9, 24.54], [7.044, 1.66, 20.576], [3.562, 0.287, 19.335], [0.12, 4.154, 20.878], [0.041, 0.649, 24.541], [1.791, 1.798, 24.114], [0.012, 6.902, 20.822], [0.067, 9.384, 20.868], [1.713, 8.189, 20.44], [7.039, 4.462, 23.016], [8.785, 9.77, 18.987], [0.041, 4.462, 23.015], [5.252, 4.687, 14.405], [8.317, 1.819, 18.337], [0.013, 1.652, 20.06], [8.839, 8.206, 20.405], [1.793, 5.576, 22.724], [0.014, 5.553, 19.352], [3.536, 8.34, 24.486], [8.789, 3.051, 22.532], [1.561, 2.764, 16.823], [5.161, 9.567, 19.045], [5.363, 2.311, 13.639], [4.101, 5.857, 15.528], [8.912, 6.735, 18.914], [8.765, 10.097, 14.992], [5.326, 7.371, 15.58], [6.575, 8.118, 16.776], [9.695, 1.102, 14.482], [8.172, 7.621, 16.122], [3.746, 6.096, 17.447], [5.22, 4.575, 19.075], [0.122, 8.922, 17.16], [1.697, 6.664, 19.02], [3.383, 5.466, 19.133], [6.48, 2.54, 16.52], [2.528, 10.306, 14.54], [8.85, 4.18, 19.05], [9.898, 8.459, 15.429], [4.811, 2.589, 15.542], [8.295, 3.259, 17.0], [0.341, 1.122, 16.559], [7.073, 6.918, 20.722], [3.188, 1.347, 15.597], [8.74, 2.488, 15.223], [1.866, 9.641, 18.978], [0.905, 2.22, 14.013], [3.068, 9.069, 15.57]]}, "structure_after_r2SCAN": {"cell_angstrom": [10.5, 10.5, 30.0], "elements": "Si O O O O O O O O O Si Si O Si O O O O O Si O O Si Si Si O O Si O O O O O Si Si Si Si O O O Si O Si O O Si O Si O O O O O O O Si Si O O Si O Si Si O O Si O O O O O Si Hf Hf O Hf Hf O O O Hf O Hf O O O O O O O O O O O Hf Hf O O O O O O O O O O O Hf O O O Hf O Hf Hf O Hf O O Hf O Hf Hf O O Hf O O Hf O O Hf Hf O Hf O O O Hf O Hf O O Hf O O Nb O O O Nb Nb O O O O O Nb O Nb O Sn Sn Nb O O O O O O O", "tags": "010010000000111110100001100110100011110101010110101010110010011000011110111212122212222222211122112221121221121212111212122211122111212111121221111111111111111111111111111", "positions_angstrom": [[1.001, 0.464, 6.453], [0.629, 9.124, 10.19], [0.733, 9.462, 5.826], [10.414, 1.648, 6.111], [2.779, 7.854, 10.856], [9.079, 9.995, 8.79], [3.467, 5.588, 7.665], [7.79, 6.24, 5.465], [2.524, 7.428, 5.84], [0.857, 7.606, 7.778], [3.625, 1.691, 6.916], [9.263, 5.832, 6.047], [10.394, 3.198, 11.62], [3.838, 8.924, 11.483], [9.212, 1.065, 12.461], [7.229, 4.002, 12.488], [7.137, 6.568, 11.877], [1.061, 4.887, 8.014], [0.612, 9.887, 14.283], [0.24, 6.236, 8.407], [2.949, 3.075, 7.403], [9.174, 3.035, 8.144], [0.988, 7.881, 6.175], [7.945, 5.19, 11.64], [3.693, 3.16, 10.93], [4.939, 6.402, 5.516], [7.831, 2.153, 6.086], [1.124, 3.312, 12.674], [0.472, 6.498, 9.978], [4.55, 7.909, 7.597], [4.58, 1.931, 10.315], [6.599, 3.22, 8.144], [0.977, 0.293, 8.058], [2.572, 4.368, 8.277], [9.516, 1.928, 11.135], [0.077, 10.334, 9.305], [0.127, 6.142, 13.101], [7.381, 8.949, 10.63], [10.41, 6.859, 5.455], [5.186, 8.272, 12.112], [3.802, 6.824, 6.632], [8.154, 2.267, 10.317], [9.294, 2.764, 6.521], [7.972, 4.758, 10.036], [5.089, 1.95, 6.249], [6.375, 7.762, 11.152], [2.939, 4.048, 9.804], [7.906, 3.385, 9.121], [2.514, 2.78, 12.004], [3.947, 0.714, 8.15], [3.151, 9.801, 12.659], [9.305, 6.053, 7.672], [10.561, 1.12, 10.239], [6.349, 5.993, 7.626], [1.123, 4.849, 13.161], [5.71, 3.705, 12.963], [7.565, 9.588, 9.12], [6.233, 4.165, 5.69], [0.628, 7.465, 12.295], [6.339, 5.727, 6.02], [6.504, 0.295, 8.895], [4.924, 0.595, 9.422], [1.16, 7.74, 10.805], [2.498, 0.951, 6.005], [7.126, 8.416, 8.101], [6.422, 2.822, 6.557], [9.533, 4.225, 5.795], [9.343, 5.549, 12.325], [5.633, 7.111, 9.873], [4.768, 4.087, 11.696], [4.4, 9.838, 10.271], [5.906, 7.376, 8.332], [1.393, 3.06, 19.654], [8.424, 2.896, 19.713], [5.763, 7.493, 17.678], [8.377, 7.294, 23.359], [5.041, 8.459, 19.659], [1.374, 8.548, 21.775], [3.108, 1.928, 20.105], [1.377, 0.573, 21.97], [3.126, 9.96, 22.259], [4.876, 8.548, 21.777], [6.747, 5.729, 18.462], [-0.371, 6.144, 23.783], [3.126, 3.337, 23.73], [8.376, 5.821, 21.973], [-0.374, 8.584, 23.732], [4.875, 3.297, 21.774], [6.622, 3.336, 23.729], [6.626, 8.586, 23.734], [3.128, 0.897, 23.783], [6.213, 10.112, 16.15], [1.829, 2.059, 17.86], [6.605, 9.758, 20.109], [3.126, 4.709, 22.259], [-0.374, 9.958, 22.261], [3.038, 4.473, 20.055], [7.085, 4.97, 16.43], [-0.373, 3.335, 23.728], [6.625, 0.896, 23.788], [1.377, 3.298, 21.774], [3.138, 9.629, 20.174], [1.403, 4.494, 18.055], [3.127, 6.146, 23.786], [3.078, 6.433, 13.488], [8.375, 8.548, 21.777], [4.878, 0.572, 21.969], [-0.475, 0.246, 17.952], [3.122, 3.775, 15.581], [4.875, 5.823, 21.97], [3.399, 7.169, 19.529], [6.626, 9.959, 22.263], [10.025, 4.006, 16.309], [1.378, 7.293, 23.357], [4.864, 3.199, 19.636], [10.385, 6.72, 14.594], [6.474, 0.662, 18.005], [8.375, 0.572, 21.974], [4.623, 1.949, 18.011], [4.877, 2.044, 23.357], [6.618, 4.434, 20.115], [8.376, 2.044, 23.359], [4.876, 7.294, 23.359], [6.625, 6.147, 23.783], [6.606, 1.955, 19.657], [3.16, 0.583, 18.627], [-0.279, 4.426, 20.131], [-0.373, 0.896, 23.784], [1.377, 2.045, 23.357], [-0.396, 7.198, 20.051], [-0.427, 9.682, 20.011], [1.316, 8.477, 19.65], [6.625, 4.709, 22.258], [8.135, 9.887, 18.193], [-0.373, 4.709, 22.258], [5.33, 4.632, 14.259], [8.371, 1.896, 17.752], [-0.301, 1.873, 19.559], [8.348, 8.402, 19.652], [1.379, 5.823, 21.967], [-0.366, 5.82, 18.619], [3.122, 8.587, 23.729], [8.375, 3.298, 21.775], [1.246, 2.986, 16.168], [4.798, 9.924, 18.281], [5.364, 2.24, 13.574], [4.034, 5.959, 14.853], [8.466, 6.899, 18.192], [8.644, 10.128, 14.749], [5.236, 7.441, 14.812], [6.331, 8.293, 16.046], [9.586, 1.117, 14.325], [7.962, 7.697, 15.535], [3.281, 6.243, 16.625], [4.814, 4.825, 18.31], [-0.257, 8.989, 17.002], [1.306, 6.945, 18.28], [2.974, 5.742, 18.367], [6.382, 2.341, 16.395], [2.508, 10.059, 14.443], [8.438, 4.364, 18.355], [9.79, 8.494, 15.214], [4.662, 2.466, 15.44], [8.132, 3.47, 16.432], [0.026, 1.27, 16.171], [6.63, 7.156, 19.973], [3.233, 1.04, 15.448], [8.477, 2.545, 14.738], [1.469, 10.038, 18.361], [0.855, 2.399, 14.026], [2.916, 8.723, 15.439]]}, "run_times": ["melt and quench of 2 cells with the learned potential PET-MAD, 64 runs (171 atoms): 3,361 to 6,929 s each on 4 vCPUs (AMD EPYC, Intel Xeon).", "r²SCAN relaxation, 128 runs (171 atoms): 155 to 892 s each on 16 vCPUs (AMD EPYC, Intel Xeon).", "HSE06 single point, 4 runs (171 atoms): 633 to 824 s each on 16 vCPUs (AMD EPYC, Intel Xeon)."]}